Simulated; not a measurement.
{"material": "amorphous Ge₃₆Te₃₉Se₂₅", "family": "selector and phase-change alloys", "design": {"base": "Se", "second": "Te", "second_percent": 39, "third": "Ge", "third_percent": 36, "fourth": null, "fourth_percent": 0}, "nominal_atomic_percent": {"Ge": 36.0, "Se": 25.0, "Te": 39.0}, "method": "One cell of this glass, which learned potentials quenched from the melt and DFT then relaxed. One cell's values scatter about the glass's. The melts were cooled under a load, which was chosen to bring six trial glasses near their measured densities. So fast a quench leaves more disorder than a real glass has, and the composition may really crystallise or unmix. VASP then calculated the cells in r²SCAN+rVV10 at one k-point, without spin. A cell counts as relaxed if no force is over 0.15 eV/Å. A learned potential proposes how the ions follow a strain or a field, and directions in which it slides are pinned. That can leave one cell's modulus a fifth too high. The moduli are Voigt's averages, an upper bound. Neighbours are counted within 0.4 Å of the sum of their covalent radii but not across four-membered rings, and their means are over the atoms. The mean bond length averages each kind of bond's median. The formation energy is from the elements' crystals and molecules, whose runs had their own cutoff and k-meshes, with no correction. The electrons' responses are plain r²SCAN's. The spectrum is of independent electrons on a finer mesh, with the empty bands raised by HSE06's shift. Tauc's line is fitted where α is 100,000 to 400,000 per cm. The index is at 1550 nm, from that spectrum alone. The index leaves out the defects' absorption, below the Tauc gap or under 0.25 eV in r²SCAN. A nearly gapless cell's index can be a fifth from the others'.", "check_against_measurements": {"summary": "Against measurements on chalcogenide films and glasses, this method's mean error, and its root-mean-square error in a change, were: density 3% low and 4% (32 cases, and 1 with no value); Young's modulus 14% low and 20% (32 cases); index 7% high and 11% (18 cases); dielectric constant κ 4% high and 24% (8 cases, and 2 with no value); Tauc gap 22% low and 29% (27 cases). Over amorphous materials of all sorts, they were 1% high and 2% for 50 bond lengths, and 1% high and 13% for 53 coordination numbers. Between like materials the Tauc gap did no better than predicting no change. There were too few cases to judge dielectric constant κ. No formation energy or thermal conductivity was compared.", "properties": {"density": {"bar": "met", "least_change_taken_as_resolved": "10%"}, "Young's modulus": {"bar": "missed, with an error in a change of 20%, against a bar of 13% and 44% for predicting no change", "least_change_taken_as_resolved": "22%"}, "refractive index": {"bar": "missed, with an error in a change of 11%, against a bar of 3.5% and 22% for predicting no change", "least_change_taken_as_resolved": "13%"}, "mean bond length": {"bar": "missed, with an error in a change of 2.7% among films, against a bar of 2% and 22% for predicting no change", "least_change_taken_as_resolved": "4%"}, "mean coordination number": {"bar": "missed, with an error in a change of 13% (15% among films), against a bar of 10% and 69% for predicting no change", "least_change_taken_as_resolved": "17%"}}, "failed": {"Tauc gap, between like materials": "an error in a change of 29%, against a bar of 9% and 24% for predicting no change"}}, "atoms_in_the_cell": {"Ge": 36, "Se": 25, "Te": 39}, "density_g_per_cm3": 5.148, "youngs_modulus_gpa": 22.477, "mean_coordination": 2.68, "mean_bond_length_angstrom": 2.609, "formation_energy_ev_per_atom": -0.023, "refractive_index": 4.028, "tauc_gap_ev": 0.683, "bulk_modulus_gpa": 17.931, "shear_modulus_gpa": 8.705, "hse06_gap_between_levels_at_gamma_ev": 0.263, "failures": ["It gave no response to a field. Its gap in r²SCAN is under 0.25 eV, which is too narrow for a finite field."], "structure_from_the_learned_potential": {"cubic_cell_side_angstrom": 14.477, "positions_angstrom": {"Ge": [[11.677, 13.808, 1.81], [10.158, 6.565, 4.931], [14.199, 9.761, 0.964], [12.246, 13.702, 7.751], [11.795, 1.558, 5.014], [2.694, 13.212, 9.478], [11.534, 0.629, 11.224], [0.471, 13.221, 2.29], [2.927, 0.704, 0.784], [10.312, 11.294, 13.668], [7.49, 5.035, 6.712], [7.242, 6.119, 10.248], [5.282, 10.053, 5.611], [3.695, 12.082, 14.18], [1.34, 6.339, 10.473], [7.577, 10.327, 2.664], [3.674, 9.464, 2.58], [1.504, 3.585, 12.694], [13.102, 4.657, 4.042], [8.17, 13.3, 4.616], [2.637, 3.71, 8.22], [7.864, 9.234, 11.484], [9.783, 1.724, 12.657], [9.122, 1.605, 6.423], [1.05, 9.287, 8.625], [0.35, 1.57, 9.884], [11.062, 9.567, 9.836], [9.127, 3.708, 2.968], [6.529, 6.991, 3.777], [8.569, 12.439, 9.978], [4.318, 12.186, 2.608], [5.445, 13.018, 11.17], [13.827, 12.2, 9.065], [4.12, 3.048, 10.084], [12.475, 8.35, 6.955], [7.216, 2.412, 9.887]], "Se": [[11.943, 8.053, 4.653], [9.061, 7.035, 6.987], [14.458, 3.808, 5.799], [2.796, 1.813, 11.629], [6.818, 12.52, 2.187], [7.605, 9.85, 5.014], [3.877, 8.341, 4.747], [0.504, 13.627, 10.658], [2.752, 5.584, 12.224], [4.355, 12.144, 5.071], [2.793, 7.995, 9.578], [0.621, 4.655, 8.989], [11.001, 4.355, 5.287], [8.784, 3.39, 8.396], [5.89, 6.178, 8.172], [0.313, 7.956, 6.808], [8.597, 9.839, 9.261], [12.326, 1.374, 8.952], [8.947, 6.46, 2.902], [5.98, 7.834, 11.51], [11.654, 10.473, 7.503], [7.959, 0.7, 11.295], [5.356, 1.506, 8.743], [6.038, 4.053, 11.294], [1.521, 13.402, 14.394]], "Te": [[9.623, 13.516, 7.405], [10.009, 8.262, 12.633], [2.774, 7.377, 1.095], [13.039, 11.637, 14.121], [1.856, 3.084, 0.757], [2.742, 0.114, 3.316], [13.312, 3.849, 12.269], [5.277, 9.817, 8.178], [10.165, 4.297, 11.526], [13.39, 6.926, 11.304], [11.434, 6.82, 8.905], [0.896, 10.602, 3.146], [12.783, 7.578, 1.126], [11.31, 11.703, 3.535], [3.757, 5.146, 6.393], [13.993, 9.999, 10.596], [11.194, 3.812, 1.175], [8.999, 5.588, 13.673], [7.937, 3.05, 0.414], [1.638, 9.097, 13.759], [9.799, 0.722, 3.366], [9.648, 13.762, 0.045], [1.56, 11.593, 7.481], [10.016, 9.958, 1.799], [5.252, 4.626, 3.114], [6.232, 8.453, 1.459], [5.328, 3.999, 0.441], [5.831, 12.508, 8.466], [0.305, 6.283, 2.616], [13.326, 13.79, 5.352], [3.418, 11.336, 11.43], [1.892, 1.339, 7.54], [7.312, 11.52, 12.602], [2.121, 4.023, 4.364], [5.11, 0.005, 14.118], [6.7, 0.877, 5.621], [13.095, 2.38, 2.657], [11.241, 12.466, 11.01], [13.374, 1.122, 13.057]]}}, "structure_relaxed_by_dft": {"cubic_cell_side_angstrom": 14.558, "positions_angstrom": {"Ge": [[11.85, 13.804, 1.598], [10.15, 6.497, 5.045], [14.232, 9.905, 1.037], [12.375, 13.748, 7.766], [11.916, 1.549, 4.918], [2.822, 13.393, 9.716], [11.657, 0.625, 11.274], [0.595, 13.39, 2.323], [3.054, 0.665, 0.666], [10.278, 11.405, 13.634], [7.461, 4.954, 6.808], [7.256, 6.113, 10.341], [5.229, 10.1, 5.637], [3.778, 12.067, 14.225], [1.286, 6.377, 10.478], [7.616, 10.401, 2.73], [3.701, 9.567, 2.54], [1.548, 3.544, 12.726], [13.186, 4.705, 4.106], [8.339, 13.331, 4.657], [2.618, 3.809, 8.204], [7.785, 9.218, 11.578], [9.822, 1.64, 12.703], [9.215, 1.635, 6.457], [1.054, 9.4, 8.632], [0.408, 1.692, 9.935], [11.013, 9.619, 9.908], [9.102, 3.49, 2.979], [6.59, 7.067, 3.984], [8.531, 12.393, 9.945], [4.412, 12.278, 2.682], [5.411, 13.079, 11.17], [14.096, 12.406, 9.068], [4.137, 3.205, 10.086], [12.48, 8.433, 7.058], [7.228, 2.394, 9.922]], "Se": [[11.907, 8.044, 4.777], [9.025, 6.957, 7.074], [14.541, 3.626, 5.764], [2.884, 1.813, 11.595], [6.887, 12.621, 2.266], [7.593, 9.964, 5.098], [3.85, 8.405, 4.716], [0.555, 13.826, 10.74], [2.736, 5.616, 12.208], [4.328, 12.209, 5.137], [2.751, 8.036, 9.582], [0.555, 4.758, 8.921], [11.097, 4.318, 5.359], [8.846, 3.379, 8.482], [5.848, 6.025, 8.308], [0.253, 8.206, 6.748], [8.54, 9.818, 9.339], [12.472, 1.346, 8.99], [8.909, 6.398, 3.036], [5.913, 7.806, 11.585], [11.5, 10.505, 7.567], [8.034, 0.641, 11.244], [5.337, 1.594, 8.75], [6.096, 4.003, 11.408], [1.593, 13.432, 14.474]], "Te": [[9.736, 13.618, 7.42], [9.917, 8.153, 12.713], [2.781, 7.457, 1.068], [13.065, 11.735, 14.166], [2.164, 3.082, 0.691], [2.93, 0.127, 3.244], [13.384, 3.883, 12.443], [5.247, 9.775, 8.192], [10.386, 4.242, 11.73], [13.46, 7.087, 11.351], [11.542, 6.845, 9.049], [0.976, 10.788, 3.163], [12.814, 7.722, 1.231], [11.483, 11.757, 3.425], [3.658, 5.28, 6.339], [14.014, 10.223, 10.521], [11.132, 3.571, 1.171], [8.896, 5.644, 13.677], [7.795, 2.935, 0.512], [1.561, 9.213, 13.88], [9.885, 0.681, 3.331], [9.566, 13.804, 0.091], [1.758, 11.729, 7.605], [10.028, 10.004, 1.84], [5.244, 4.724, 3.245], [6.27, 8.478, 1.584], [5.807, 4.854, 0.567], [5.955, 12.441, 8.485], [0.272, 6.34, 2.631], [13.46, 13.882, 5.378], [3.411, 11.332, 11.513], [1.919, 1.377, 7.624], [7.33, 11.559, 12.656], [2.116, 4.056, 4.331], [5.202, 14.489, 14.068], [6.808, 0.71, 5.764], [13.236, 2.476, 2.617], [11.318, 12.569, 11.147], [13.45, 1.172, 13.19]]}}, "run_times": ["melt and quench on a learned NEP in LAMMPS, and an anneal on PET-MAD-S 1.6, 6 runs (100 atoms): 962 to 1,102 s each on 4 vCPUs (AMD EPYC).", "r²SCAN+rVV10 relaxation in VASP, 6 runs (100 atoms): 597 to 1,720 s each on 16 vCPUs (AMD EPYC, Intel Xeon).", "r²SCAN response to a field in VASP, with no result: 65 s on 16 vCPUs (Intel Xeon).", "r²SCAN+rVV10 elastic constants in VASP, 6 runs (100 atoms): 626 to 1,224 s each on 16 vCPUs (AMD EPYC, Intel Xeon).", "HSE06 levels in VASP, 4 runs (100 atoms): 171 to 296 s each on 16 vCPUs (AMD EPYC, Intel Xeon).", "r²SCAN optical spectrum in VASP, 4 runs (100 atoms): 420 to 945 s each on 16 vCPUs (AMD EPYC, Intel Xeon).", "r²SCAN response to a field in VASP, 3 runs (100 atoms): 1,526 to 3,342 s each on 16 vCPUs (AMD EPYC, Intel Xeon).", "r²SCAN+rVV10 force constants in VASP, 3 runs (100 atoms): 452 to 757 s each on 16 vCPUs (AMD EPYC)."]}